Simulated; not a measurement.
{"formula": "FeWO4", "space_group": "P2/c", "property": "relaxed structure and ground state", "method": {"name": "revPBE+D3", "program": "dft", "in_general": "The crystal is relaxed with density functional theory in a plane-wave PAW code, using revPBE+D3, with spin. That is revPBE, a GGA functional, with the D3(BJ) correction for dispersion forces. DFT starts from a learned potential's guess (PET-MAD or PET-OMat) where that lies near the starting structure, and from the starting structure too where the guess goes far. A few collinear magnetic orders are tried wherever a moment survives, and the relaxation keeps the starting symmetry unless such an order lowers it. All this is at 0 K, for perfectly ordered crystals, without zero-point energy, spin–orbit coupling or a Hubbard U.", "caveats": ["The ground state's runs didn't search the filling of the open d or f shell, so a state of lower energy, perhaps with a gap, may have been missed."]}, "caution": "Some of these results are doubtful; see the notes after them.", "values": {"volume_Å3_per_atom": 11.16, "density_g_per_cm3": 7.53, "formation_energy_eV_per_atom": -1.72, "band_gap_eV": 0.08, "least_direct_gap_eV": 0.08, "magnetic_order": "antiferromagnetic", "net_spin_moment_μB_per_formula_unit": 0.0, "largest_atomic_spin_moment_μB": 3.31}, "structure": {"cell": {"a": 4.703, "b": 5.73, "c": 4.969, "beta": 89.24}, "sites": [["Fe", "2e", 0, 0.156, 0.25], ["W", "2f", 0.5, 0.6749, 0.25], ["O", "4g", 0.2458, 0.1268, 0.6022], ["O", "4g", 0.28, 0.3901, 0.0714]], "relaxed_in": "revPBE+D3", "starting_structure": "a measured one from the Crystallography Open Database", "before_relaxation": {"space_group": "P2/c", "cell": {"a": 4.73, "b": 5.703, "c": 4.952, "beta": 90}, "sites": [["Fe", "2e", 0, 0.1744, 0.25], ["W", "2f", 0.5, 0.6799, 0.25], ["O", "4g", 0.2462, 0.1256, 0.6096], ["O", "4g", 0.2841, 0.395, 0.066]]}}, "measured": ["Measured at an unlisted temperature: a = 4.730 Å, b = 5.703 Å, c = 4.952 Å and β = 90.00° (Zeitschrift für Kristallographie 124, 192, 1967; COD 9008124). The relaxed volume is 0.2% larger. In the measured cell, the relaxed fractional coordinates put every atom within 0.11 Å of its measured place."], "notes_on_the_results": {"notes": ["Relaxed FeWO₄: space group P2/c, 12 atoms in the primitive cell, 11.16 Å³ per atom, 7.53 g/cm³", "Neighbours: Fe has 6 O (2 at 2.07 and 4 at 2.12 Å) [FeO₆ octahedron, angles 80 to 99°]. W has 6 O (2 at 1.81, 2 at 1.93 and 2 at 2.13 Å) [WO₆ octahedron, uneven bonds, angles 76 to 102°]. O1 has 1 W at 1.81 Å and 2 Fe at 2.12 Å. O2 has 2 W at 1.93 and 2.13 Å and 1 Fe at 2.07 Å. The shortest Fe–Fe distance is 3.06 Å, W–W 3.19 Å and Fe–W 3.53 Å.", "Formation energy: −1.720 eV per atom, from ferromagnetic bcc Fe (space group Im-3m), bcc W (space group Im-3m) and O₂ molecules.", "D3's coefficients for Fe aren't steady in this crystal. As its lengths go from 85% to 102%, their change moves D3's energy by 104 meV per atom, by the program s-dftd3. In our tests of HSE06+D3, crystals in which it moved by over 8 meV per atom typically came out 2% larger in volume than in r²SCAN+rVV10, and others 3% smaller. So this cell and its energy may be false.", "Magnetism: antiferromagnetic, with no net moment. Spins are parallel out to 4.66 Å, and opposed in all of the Fe–Fe pairs at 4.70 Å and in none at 4.97 Å. The spins form alternating (100) layers, 4.7 Å apart. The moments within atomic spheres, whose radii are about 0.4 of each atom's shortest bond and so grow with it, are Fe ±3.31, O1 ±0.05 μB.", "This is the lowest state found from 13 collinear starts. On the structure relaxed from parallel spins, rougher runs with fewer k-points give the states these energies in meV per Fe, by the share of Fe–Fe pairs that are opposed: this order (none at 3.09 Å, none at 4.62 Å, all at 4.70 Å and none at 5.73 Å), −10.5; none at 3.09 Å, all at 4.62 Å, all at 4.70 Å and all at 5.73 Å, −4.7; none at 3.09 Å, all at 4.62 Å, none at 4.70 Å and all at 5.73 Å, −3.1; parallel, 0; all at 3.09 Å, all at 4.62 Å, none at 4.70 Å and none at 5.73 Å, +48. With each relaxed and with the full k-points, this state lies 12.5 meV per Fe below parallel spins. The list leaves out further states, from +19.6 up.", "Band gap (revPBE+D3): 0.08 eV, direct. That is in the zone of the magnetic cell, which is twice as large as the crystal's primitive cell and folds its bands."], "on_the_method": {"caveats": ["D3's coefficients for Fe aren't steady in this crystal. As its lengths go from 85% to 102%, their change moves D3's energy by 104 meV per atom, by the program s-dftd3. In our tests of HSE06+D3, crystals in which it moved by over 8 meV per atom typically came out 2% larger in volume than in r²SCAN+rVV10, and others 3% smaller. So this cell and its energy may be false.", "D3's coefficients change steeply with this crystal's size, which may have given it a false cell, energy, modulus or magnetic order."]}}, "run_times": {"this_calculation": ["revPBE+D3 single point, 14 runs: from 5 s (12 atoms, 150 k-points, light settings) to 43 s (12 atoms, 150 k-points, spin-polarised, light settings) on 4 vCPUs (Intel Xeon), summing to 6.2 min.", "revPBE+D3 single point, 8 runs (spin-polarised): from 8 s (24 atoms, 72 k-points, light settings) to 32 s (24 atoms, 336 k-points) on 16 vCPUs, summing to 2.4 min.", "revPBE+D3 relaxation, 4 runs: from 6 s (12 atoms, 336 k-points, 2 steps) to 3.0 min (24 atoms, 144 k-points, spin-polarised, 13 steps) on 16 vCPUs, summing to 6.1 min.", "revPBE+D3 single point with band energies, 2 runs (24 atoms, 336 k-points, spin-polarised): 44 s (bands at 25 k-points) and 53 s (bands at 245 k-points) on 16 vCPUs (AMD EPYC).", "s-dftd3, D3 dispersion energies at several volumes (12 atoms): 2 s on 4 vCPUs (Intel Xeon).", "Together these used 3.1 vCPU-hours."]}}